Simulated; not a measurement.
{"formula": "Y5Co2O12", "space_group": "P1", "property": "magnetic ground state among collinear orders", "method": {"name": "r²SCAN+U (U = 2.3 eV on Co)", "program": "dft", "known_error": "On oxides and halides with a U in our tests, it told rightly whether a magnet has a net moment or is an antiferromagnet in 158 of 184, missed measured ordered moments by 0.3 μB on average, and gave an order to 10 of 11 that really have none. Its competing phases and elements may have used any of our builds. Put on one zero, their energies agreed within 0.13 meV per atom in nine of ten, but about one magnetic run in fifty ended in another state."}, "notes": ["The moments are spins alone, and a site's is that within a sphere whose radius is about 0.4 of its atom's shortest bond.", "A label such as Co1 counts that element's sites, in the structure's order.", "In our tests on oxides, the gap in r²SCAN with a U missed measured ones by 0.5 eV on average, and was about as often too wide as too narrow.", "With a U, an order of the d orbitals can distort a crystal far more than it really does."], "caution": "Some of these results are doubtful; see the notes after them.", "structure": {"cell": {"a": 5.716, "b": 6.695, "c": 7.147, "alpha": 105.46, "beta": 90.1, "gamma": 115.22}, "sites": [["Y", "1a", 0, 0, 0], ["Y", "1a", 0.0016, 0.9947, 0.4781], ["Y", "1a", 0.3071, 0.6119, 0.1426], ["Y", "1a", 0.6125, 0.2241, 0.2872], ["Y", "1a", 0.617, 0.227, 0.809], ["Co", "1a", 0.0725, 0.611, 0.6441], ["Co", "1a", 0.5601, 0.6114, 0.6429], ["O", "1a", 0.2084, 0.9223, 0.7202], ["O", "1a", 0.2103, 0.9157, 0.2185], ["O", "1a", 0.3107, 0.6131, 0.8162], ["O", "1a", 0.3143, 0.6094, 0.4739], ["O", "1a", 0.404, 0.3051, 0.065], ["O", "1a", 0.4091, 0.2916, 0.566], ["O", "1a", 0.7107, 0.918, 0.2212], ["O", "1a", 0.7282, 0.9311, 0.7217], ["O", "1a", 0.8115, 0.6118, 0.8172], ["O", "1a", 0.8155, 0.611, 0.4668], ["O", "1a", 0.8972, 0.3001, 0.5657], ["O", "1a", 0.9067, 0.308, 0.0683]], "relaxed_in": "r²SCAN+U (U = 2.3 eV on Co)", "starting_structure": "a guess, made by putting other elements into another crystal's structure, and relaxing or resizing it with learned potentials"}, "values": {"magnetic_order": "antiferromagnetic", "kind_of_order_is_decided_in_this_method": true, "net_moment_μB_per_formula_unit": 0.0, "site_moments_μB": {"Co1": [1.5, -1.5], "Co2": [0.92, -0.92], "O4": [0.05, -0.05], "O9": [0.05, -0.05], "O1": [0.11, -0.11], "O6": [0.03, -0.03], "O11": [0.11, -0.11], "O8": [0.04, -0.04]}, "list_of_orders": [{"order": "the ground state's order (spins opposed in none of the Co1–Co2 pairs at 2.78 Å, all at 2.93 Å, half at 6.06 Å and all of the Co1–Co1 pairs at 7.15 Å)", "energy_meV_per_magnetic_atom": -1.3}, {"order": "spins opposed in none of the Co1–Co2 pairs at 2.78 Å, all at 2.93 Å, half at 6.06 Å and none of the Co1–Co1 pairs at 7.15 Å", "energy_meV_per_magnetic_atom": -1.3}, {"order": "spins opposed in none of the Co1–Co2 pairs at 2.78 Å, none at 2.93 Å, all at 6.06 Å and all of the Co1–Co1 pairs at 7.15 Å", "energy_meV_per_magnetic_atom": -0.4}, {"order": "parallel spins", "energy_meV_per_magnetic_atom": 0}, {"order": "spins opposed in all of the Co1–Co2 pairs at 2.78 Å, none at 2.93 Å, half at 6.06 Å and all of the Co1–Co1 pairs at 7.15 Å", "energy_meV_per_magnetic_atom": 2.4}]}, "ground_state": {"method": "r²SCAN+U", "program": "dft", "energy_above_hull_meV_per_atom": 22}, "notes_on_the_results": {"notes": ["By their coarse meshes of k-points, the list's energies can be several meV off.", "The crystal's structure is within 0.1 Å of space group C2.", "The crystal's relaxation began in space group C2/m with 19 atoms in the primitive cell, and didn't keep that symmetry.", "Spins are parallel out to 2.79 Å, and opposed in all of the Co1–Co2 pairs at 2.93 Å. The spins form (1 0 −1) layers 2.2 Å apart, two up and two down.", "This is the lowest state found from 22 collinear starts. The list's distances and energies, per Co, are from rougher runs with fewer k-points, on the structure relaxed from parallel spins. With the two compared states relaxed and with the full k-points, this state lies 1.3 meV per Co below parallel spins. The list leaves out further states, from −0.3 up.", "The electrons with a U may settle in several states, and this is the lowest that a search found in this cell. The orbitals with a U have less symmetry than the starting structure, and the atoms were free to follow."]}}